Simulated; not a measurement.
{"formula": "Sc2CoAu", "space_group": "P4/mmm", "property": "magnetocrystalline anisotropy and orbital moments", "method": {"name": "r²SCAN with spin–orbit coupling, in the projected form, by second variation, summed by tetrahedra", "program": "dft", "known_error": "On 20 ferromagnetic metals in our tests, given their measured structures and orders, it had the measured easy direction for 16 and the anisotropy constant within a factor of two for 10, but another order can reverse its sign. r²SCAN has no unique form for spins that can tilt. On 60 random magnets with small cells, in the DFT code but with smearing, older PAW data and coarser k-meshes, the spin–orbit part in its multicollinear form, which we trust less, differed from the projected form's by a median of 21%, and had the other sign for 6. In the projected form, second variation came within 10% of self-consistent runs for 56 of the 58 of those that had both."}, "notes": ["With so heavy an element, second variation can be a third off a self-consistent result.", "The anisotropy is for 0 K, and includes the dipolar energy. We haven't tested the orbital moments against measurements.", "The remaining notes are on the crystal's structure and ground state.", "r²SCAN can give a metal moments that are too large, or that the real one lacks, and can choose the wrong order."], "caution": "The crystal's structure or ground state is in some doubt; see the notes after the results.", "structure": {"cell": {"a": 3.232, "c": 6.707}, "sites": [["Sc", "2g", 0, 0, 0.2288], ["Co", "1c", 0.5, 0.5, 0], ["Au", "1d", 0.5, 0.5, 0.5]], "relaxed_in": "r²SCAN", "starting_structure": "a calculated one from the Alexandria database"}, "values": {"anisotropy_constant_MJ_per_m3": -1.74, "anisotropy_energy_meV_per_magnetic_atom": -0.76, "easy_plane_at_right_angles_to": "c", "direction_is_clear_of_the_k_point_error": true, "orbital_moments_μB": {"spins along c": {"Sc": -0.004, "Co": 0.052}, "spins along a": {"Sc": -0.002, "Co": 0.065}}}, "ground_state": {"method": "r²SCAN", "program": "dft", "energy_above_hull_meV_per_atom": 0, "magnetic_order": "antiferromagnetic"}, "notes_on_the_results": {"notes": ["In the calculated order, spins are parallel out to 6.46 Å, and opposed in all of the Co–Co pairs at 6.71 Å and in none at 7.23 Å. The real crystal's pattern can be another.", "Spin–orbit coupling is added to the collinear state by second variation. In r²SCAN the spin moments within atomic spheres are Sc ±0.18, Co ±1.48 μB.", "The spins lie in the plane at right angles to c. Along c they cost 0.76 meV per magnetic atom more, so K = −1.74 MJ/m³, to within about 0.27 from the k-points and how they are summed.", "In meV per magnetic atom, the energy along a less that along c is made of −0.62 from spin–orbit coupling in second variation with smearing, −0.13 from removing the smearing and −0.01 from the dipolar fields between the atoms (without a sample's shape). Half the change in each element's spin–orbit energy is Sc +0.05, Co −0.18, Au −0.34. That splits what two elements cause together equally between them, and would add up to the first part if second order were exact.", "Orbital moments are means over a site's atoms, projected on orthogonalised (Löwdin) atomic orbitals, in second variation, and positive where parallel to the atom's spin.", "The dipolar part is summed over the spin density of the run without spin–orbit coupling. It leaves out each atom's field on itself, taking an atom to be all the points that lie nearest to it.", "In its projected form, r²SCAN sees the spin density only along the direction that is being tested, so a tilt of the spins away from that direction has no exchange field.", "The finest k-mesh has 7,776 points. The directions' energies are summed on it by tetrahedra, which have no smearing but converge more slowly with the k-mesh. The density, the spin and orbital moments and the elements' shares have a Gaussian smearing of 0.1 eV. The PAW data and the cutoff, of 561 eV, are the defaults of the DFT code.", "The remaining notes are on the crystal's structure and ground state.", "Against the structure on which the magnetic orders were first compared, the lowest one's relaxation strains the crystal by up to 3.1%."]}, "run_times": {"this_property": ["r²SCAN single point (8 atoms, 288 k-points, spin-polarised): 21 s on 4 vCPUs (Intel Xeon).", "NumPy and SciPy, dipolar sum over the spin density: 4 s on 4 vCPUs (Intel Xeon).", "r²SCAN single point with force-theorem magnetic anisotropy, continued from the converged state, 2 runs (8 atoms, 288 k-points, spin-polarised): 2.7 min (2,304-point k-mesh for the non-self-consistent bands) and 4.5 min (7,776-point k-mesh for the non-self-consistent bands) on 4 vCPUs (Intel Xeon).", "Together these used 30 vCPU-minutes."]}}